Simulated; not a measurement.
{"formula": "Ba2Eu2BiSbO", "space_group": "I4mm", "property": "Bader charges", "method": {"name": "r²SCAN+rVV10, with Bader's analysis of the density", "program": "our DFT code", "known_error": "In our tests on over 100 crystals, our DFT code's and VASP's mean charges of an element differed by 0.01 e in the median, and by about 0.3 e at most, in perchlorates, where our DFT code's match a calculation with all the electrons."}, "notes": ["A Bader charge is not an oxidation state: in a salt it's usually smaller, and in an alloy it also counts how the atoms share the space.", "Our own script averages the atoms' charges, and gives any maximum of the density on a bond between two like atoms of a non-metal or metalloid to those atoms.", "Electrons between the atoms, as in an electride, count as an atom's unless the density has a maximum there.", "The values leave out spin–orbit coupling.", "The remaining notes are on the crystal's structure and ground state.", "r²SCAN can make the volume of a compound of divalent Eu 5% too small."], "caution": "The crystal's structure or ground state is in some doubt; see the notes after the results.", "structure": {"cell": {"a": 5.007, "c": 17.887}, "sites": [["Ba", "2a", 0, 0, 0], ["Ba", "2a", 0, 0, 0.3342], ["Eu", "4b", 0, 0.5, 0.1642], ["Bi", "2a", 0, 0, 0.7962], ["Sb", "2a", 0, 0, 0.5365], ["O", "2a", 0, 0, 0.163]], "relaxed_in": "r²SCAN+rVV10", "starting_structure": "a calculated one from the Open Quantum Materials Database"}, "values": {"mean_charges_e": {"Ba": 1.28, "Eu": 1.32, "Bi": -1.83, "Sb": -1.89, "O": -1.47}, "mean_basin_volumes_Å3": {"Ba": 30.7, "Eu": 20.8, "Bi": 53.6, "Sb": 52.0, "O": 15.7}}, "ground_state": {"method": "r²SCAN+rVV10", "program": "our DFT code", "energy_above_hull_meV_per_atom": 0, "magnetic_order": "ferromagnetic", "kind_of_order_is_decided_in_this_method": false}, "notes_on_the_results": {"notes": ["The remaining notes are on the crystal's structure and ground state.", "The magnetic order is undecided, since the lowest states are too close to rank with confidence.", "r²SCAN puts europium's filled 4f states too high, which often closes a gap, and then makes its magnetic order unreliable. In that functional the crystal's electrons nearly fill whole bands, so the real one may well be a semiconductor.", "Spin–orbit coupling takes the ground state's density of states at the Fermi level from 0.08 to 0.69 per eV per atom. So large a change may come from a sharp peak, and is then unreliable.", "r²SCAN+rVV10 can choose the wrong magnetic order in a metal."]}, "run_times": {"this_property": ["Our DFT code, r²SCAN+rVV10 single point with Bader charges (7 atoms, 392 k-points, spin-polarised): 73 s on 16 vCPUs (Intel Xeon)."]}}